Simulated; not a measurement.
{"formula": "Cs2NaFeCl6", "space_group": "Fm-3m", "property": "the electronic and static permittivities, Born charges and optical vibrations at Γ", "method": {"name": "the dielectric response, starting from the crystal as relaxed in revPBE+D3", "program": "our DFT code", "run_in": "revPBE+D3", "as_run": ["Our DFT code calculated the response to a field and the vibrations at Γ by perturbation theory in revPBE+D3, for the relaxed crystal, in its magnetic order and averaged over that order's domains."], "by_quantity": ["birefringence: revPBE+D3, of the electrons alone, at long wavelengths; in size", "refractive index: revPBE+D3, of the electrons alone, at long wavelengths"], "in_general": "Perturbation theory gives the electronic permittivity and, except in most magnets, the Born charges. Where it can't take the ground state's functional, another stands in. Harmonic vibrations give the ions' part. Against measurements, r²SCAN's electronic permittivity was typically 5% off (HSE06's 2%), at worst 31% high or 66% low, and the top frequency 3%. Across 120 crystals, r²SCAN's static permittivity was typically 4% off below 20, and 21% above. Our DFT code gives the electrons' response and force constants. A repeat uses VASP. Our own scripts take slopes where runs give only forces or Berry phases, impose symmetry and sum rules, find the modes, and apply Gonze and Lee's formulas.", "caveats": ["In our tests r²SCAN's ε∞ was 7% above measurement in GaAs, but 29% in Cu₂O, whose band edge has d states."]}, "notes": ["Our DFT code calculated the response to a field and the vibrations at Γ by perturbation theory in revPBE+D3, for the relaxed crystal, in its magnetic order and averaged over that order's domains."], "caution": "Some of these results are doubtful; see the notes after them.", "structure": {"cell": {"a": 10.436}, "sites": [["Cs", "8c", 0.25, 0.25, 0.25], ["Na", "4a", 0, 0, 0], ["Fe", "4b", 0.5, 0.5, 0.5], ["Cl", "24e", 0.2685, 0, 0]], "relaxed_in": "revPBE+D3", "starting_structure": "a measured one from the Crystallography Open Database"}, "values": {"electronic_permittivity": 3.4, "static_permittivity": 9.3, "refractive_index": 1.844, "birefringence": 0, "lowest_optical_vibration_at_Γ_in_cm⁻¹": 50, "highest_vibration_at_Γ_without_the_longitudinal_shift_in_cm⁻¹": 275, "highest_vibration_at_Γ_with_the_longitudinal_shift_in_cm⁻¹": 275}, "notes_on_the_results": {"notes": ["Electronic permittivity ε∞, with the ions held: 3.40. Well below the gap and above the vibrations, the mean gives a refractive index of 1.844. In revPBE+D3, whose gaps are usually too narrow, the least direct gap is only 0.93 eV, so the index and the figures that follow from it may be too large. In our tests r²SCAN's ε∞ was 7% above measurement in GaAs, but 29% in Cu₂O, whose band edge has d states.", "Born charges in e, as means over directions: Cs +1.34, Na +1.54, Fe +3.29, Cl −1.25 (principal values −2.08, −0.83 and −0.83).", "Static permittivity, with the ions free and the cell held: 9.26. Of the 5.86 that the ions add to the mean, 3.28 comes from the vibration at 122 cm⁻¹ (kinetic energy 51% Na, 38% Cl and 10% Fe), 1.51 from that at 65 cm⁻¹ (52% Cs, 31% Cl and 12% Fe) and 1.07 from that at 231 cm⁻¹ (67% Cl and 33% Fe). The polar vibrations' mean frequency, weighted by what each adds and taken over inverse squares, is 99 cm⁻¹.", "Optical vibrations at Γ, without the longitudinal shift, in cm⁻¹: 50 (×3), 51 (×3), 65* (×3), 104 (×3), 122* (×3), 154 (×3), 158 (×2), 183* (×3), 231* (×3), 275. Those marked * are infrared-active. The lowest one's kinetic energy is 99% Cs, and the highest one's 100% Cl. With the field that a long polar wave brings, the highest frequency in any direction is 275 cm⁻¹."], "on_the_method": {"caveats": ["In revPBE+D3, whose gaps are usually too narrow, the least direct gap is only 0.93 eV, so the index and the figures that follow from it may be too large."]}}, "run_times": {"this_calculation": ["Our DFT code, revPBE+D3 DFPT Γ-point phonons, permittivity and Born charges with their ground state (20 atoms, 36 k-points, 144-point k-mesh for the field's response in a reduced basis, spin-polarised): 19 min on 16 vCPUs (Intel Xeon)."]}}